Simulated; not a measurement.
{"material": "amorphous SiO₂/largely crystalline HfO₂ with an oxide layer of 75% Nb and 25% Sn", "family": "dipole layers between amorphous silica and largely crystalline hafnia", "design": {"dopant": "Nb", "codopant": "Sn", "share": 25}, "added_cations_1e14_per_cm2": {"Nb": 5.44, "Sn": 1.81}, "method": "Learned potentials made this structure. NEP89 quenched the two films, and PET-MAD relaxed them, and then, with every mass set to 25 u, melted the middle of the stack at 5000 K, held it at 3200 K for 4.5 ps, cooled it to 1400 K in 9 ps and then to 100 K, and relaxed it. r²SCAN at 500 eV (PAW, Γ point, dipole correction) then relaxed it for up to 12 steps, towards 0.12 eV/Å. Atoms tagged 0 stayed where the potentials put them, and those tagged 2 moved as one body. The undoped stacks' and crystalline oxides' values were calculated beforehand in the DFT code, with the same PAW files. A threshold shift is the vacuum step of a blank, which is the same stack with a layer of HfO₂, less this stack's.", "check_against_measurements": "This method missed its check: for six elements, differences between mean shifts were 0.32 V off, where 0.25 was allowed and predicting no change gives 0.44. That supports a large change's direction, and not its size. The other quantities are unchecked. No measured shift was compared for Nb. No measured shift was compared for Sn.", "limits": "There is no silicon channel, gate metal or fixed charge, and the layer was put at the interface by hand. The potentials have no explicit long-range electrostatics. PET-MAD's energies favour large dipoles more than r²SCAN's do, so it probably exaggerates differences between layers. The slab's free faces can set its gap. The melt's height is fixed by an assumed volume for each oxide, which the added thickness mostly repeats.", "note": "This is one small glass. Its step scatters from glass to glass by 0.6 to 1.2 V, depending on the layer, so only the mean of many is a prediction. A state's shares are as the DFT code divides it among the atoms, and another division would give other shares.", "zero_of_the_shifts": "The blank only adds HfO₂ to HfO₂, which should shift nothing, yet its vacuum step lies 0.26 ± 0.05 V from that of the stack with no layer, for an unknown cause. So the zero of these shifts is unsure by about that much, and those from the blank were mostly more negative than the measured ones. This layer's mean shift is negative from the blank and positive from the stack with no layer, so the calculation doesn't show which way it moves a threshold.", "threshold_shift_of_all_cells_V": {"mean": -0.261, "standard_error": 0.077, "cells": 123, "mean_from_the_stack_with_no_layer": 0.012}, "r2SCAN": {"vacuum_step_hafnia_less_silica_eV": -1.242, "slab_gap_eV": 3.019, "highest_filled_state_shares": {"O": 0.95, "Si": 0.0, "Hf": 0.05, "Nb": 0.0, "Sn": 0.0}, "lowest_empty_state_shares": {"O": 0.3, "Si": 0.01, "Hf": 0.02, "Nb": 0.66, "Sn": 0.03}, "threshold_shift_V": -0.397, "largest_force_left_eV_per_angstrom": 0.074, "dopants": {"Nb": {"effective_coordination_number": 4.89, "oxygen_bond_angstrom": 1.934, "share_of_its_oxygens_on_Si": 0.12, "share_of_its_oxygens_on_Hf": 0.62}, "Sn": {"effective_coordination_number": 4.61, "oxygen_bond_angstrom": 1.985, "share_of_its_oxygens_on_Si": 0.44, "share_of_its_oxygens_on_Hf": 0.33}}, "Si_O_Si_bridges": 44, "oxygens_on_one_Si": 8, "O_O_bonds": 0}, "HSE06_on_that_structure": {"vacuum_step_hafnia_less_silica_eV": -1.307, "slab_gap_eV": 4.105}, "structure_from_the_learned_potentials": {"cell_angstrom": [10.5, 10.5, 29.0], "elements": "O O Si O Si O Si O O O O Si O Si O O Si O O O O O O Si O O O O Si O O O Si Si Si O O Si O O Si O Si O O Si Si O O Si O Si Si O Si Si O O O O O O O O O O O Si O O Si Si O O Hf Hf O O O Hf Hf O O O O Hf Hf O Hf O Hf Hf O O O O O O O Hf Hf O O O O O O O O O Hf Hf O O O Hf Hf O O Hf O Hf O O O O Hf O Hf Hf O Hf Hf O O O O O Hf O Hf O O O O O O Nb O O Sn Sn Nb Nb O Nb O O O O O Nb O O O O O Nb O O O", "tags": "000011001110110101010000001100001000010110110011101011110100011001001010111221221112122122212111212211112111122112121222212221112221122212121221111111111111111111111111111", "positions_angstrom": [[2.664, 7.051, 7.245], [5.564, 3.476, 7.716], [6.219, 0.589, 6.746], [2.446, 10.055, 8.656], [4.355, 4.29, 11.53], [8.19, 9.696, 9.799], [6.163, 3.412, 6.216], [1.375, 8.033, 5.212], [6.198, 10.32, 12.884], [6.676, 6.652, 9.796], [9.543, 10.147, 12.196], [8.824, 4.387, 7.034], [4.907, 5.832, 11.557], [10.46, 8.995, 12.928], [7.292, 1.156, 7.858], [0.588, 5.432, 10.886], [5.41, 6.345, 5.722], [4.052, 7.176, 9.542], [6.736, 7.254, 5.413], [0.268, 10.257, 9.887], [0.376, 8.959, 7.463], [8.032, 5.595, 7.714], [9.531, 3.603, 8.274], [0.558, 3.048, 8.296], [3.46, 4.846, 8.294], [6.916, 9.828, 6.012], [5.067, 3.512, 12.743], [6.018, 0.496, 10.222], [0.179, 8.973, 5.865], [4.008, 6.889, 5.028], [3.392, 2.081, 8.316], [5.607, 4.732, 5.398], [1.218, 3.97, 11.186], [7.649, 8.38, 6.204], [3.836, 6.4, 8.172], [9.908, 4.815, 5.893], [5.872, 1.86, 5.749], [9.369, 0.006, 10.625], [5.21, 6.528, 7.321], [1.175, 7.833, 9.718], [0.625, 2.665, 13.927], [7.77, 8.082, 7.814], [5.312, 7.051, 10.565], [9.258, 6.86, 9.692], [9.162, 8.438, 5.566], [3.307, 0.58, 7.694], [7.927, 6.808, 8.787], [1.925, 1.699, 14.135], [0.464, 3.106, 12.352], [0.934, 4.253, 5.788], [2.736, 4.223, 11.69], [4.21, 3.451, 8.58], [7.432, 0.638, 9.43], [3.889, 0.171, 11.612], [1.072, 9.246, 8.9], [5.404, 10.111, 11.456], [0.987, 2.714, 5.166], [4.69, 3.53, 10.137], [1.383, 4.032, 7.317], [1.86, 5.415, 5.154], [4.829, 0.07, 7.442], [1.13, 3.095, 9.808], [8.623, 1.452, 10.273], [2.594, 0.757, 6.239], [7.766, 3.491, 6.234], [9.944, 1.999, 18.111], [0.278, 0.039, 5.358], [2.464, 6.873, 5.625], [5.46, 8.502, 11.242], [0.528, 1.597, 7.548], [0.105, 6.94, 10.574], [1.073, 1.298, 6.018], [4.751, 5.546, 18.273], [1.563, 5.057, 17.326], [8.431, 5.281, 19.86], [2.379, 8.797, 23.551], [0.909, 8.8, 22.158], [2.356, 6.774, 14.636], [8.88, 8.808, 21.951], [2.381, 1.795, 23.551], [8.562, 8.777, 19.75], [9.968, 10.48, 19.884], [4.692, 7.068, 20.346], [1.234, 0.048, 23.972], [7.794, 10.148, 15.465], [2.38, 5.293, 23.549], [10.297, 3.546, 22.436], [1.411, 8.795, 18.886], [7.634, 5.299, 23.535], [3.678, 7.046, 23.921], [5.043, 7.048, 22.445], [3.476, 1.925, 19.88], [3.677, 0.046, 23.926], [4.751, 3.506, 20.393], [8.651, 3.678, 16.437], [5.248, 0.005, 16.5], [8.88, 1.798, 21.953], [3.996, 3.292, 16.013], [0.912, 5.296, 22.152], [5.041, 0.047, 22.448], [3.725, 5.193, 19.848], [7.58, 3.538, 19.842], [4.725, 0.125, 20.362], [2.299, 3.65, 19.719], [3.626, 8.801, 21.965], [7.379, 5.734, 17.902], [9.999, 5.311, 18.553], [2.238, 0.307, 19.868], [4.425, 1.299, 14.445], [6.156, 8.798, 22.152], [5.044, 3.546, 22.445], [0.678, 3.563, 18.564], [7.466, 1.34, 17.932], [6.158, 1.796, 22.159], [10.121, 3.405, 20.296], [10.299, 7.048, 22.434], [5.988, 0.034, 18.632], [8.931, 7.051, 23.903], [6.487, 0.045, 23.97], [7.633, 8.799, 23.537], [8.884, 5.299, 21.95], [5.803, 7.188, 18.56], [1.233, 3.548, 23.972], [8.929, 0.05, 23.914], [3.63, 1.794, 21.965], [2.185, 6.623, 19.662], [0.821, 0.164, 18.238], [4.582, 8.903, 18.584], [7.635, 1.796, 23.541], [10.295, 0.05, 22.438], [3.678, 3.543, 23.921], [3.562, 1.409, 16.533], [8.545, 1.794, 19.736], [6.158, 5.299, 22.151], [6.488, 3.551, 23.966], [1.236, 7.045, 23.967], [1.368, 7.492, 16.754], [8.928, 3.549, 23.906], [3.192, 8.958, 19.947], [3.63, 5.293, 21.965], [8.7, 1.567, 16.273], [0.912, 1.798, 22.156], [6.489, 7.049, 23.965], [7.426, 0.055, 20.136], [6.821, 1.899, 15.022], [9.905, 8.646, 14.427], [10.341, 7.658, 12.006], [1.133, 5.72, 15.599], [9.864, 1.997, 14.651], [9.882, 10.369, 16.777], [2.961, 0.229, 13.317], [5.373, 3.332, 14.647], [7.965, 5.36, 16.187], [3.045, 8.312, 15.753], [1.95, 1.914, 17.781], [8.975, 8.616, 16.077], [7.141, 8.875, 18.193], [2.426, 10.06, 16.594], [1.485, 9.454, 13.086], [9.553, 8.062, 17.911], [7.362, 7.044, 20.026], [0.722, 6.95, 18.551], [4.013, 9.311, 14.378], [9.792, 6.165, 15.657], [7.588, 7.459, 15.828], [6.565, 4.887, 15.07], [10.03, 7.202, 20.253], [6.036, 0.106, 14.777], [4.575, 1.596, 18.252], [1.001, 4.088, 14.688], [4.413, 7.563, 16.518]]}, "structure_after_r2SCAN": {"cell_angstrom": [10.5, 10.5, 29.0], "elements": "O O Si O Si O Si O O O O Si O Si O O Si O O O O O O Si O O O O Si O O O Si Si Si O O Si O O Si O Si O O Si Si O O Si O Si Si O Si Si O O O O O O O O O O O Si O O Si Si O O Hf Hf O O O Hf Hf O O O O Hf Hf O Hf O Hf Hf O O O O O O O Hf Hf O O O O O O O O O Hf Hf O O O Hf Hf O O Hf O Hf O O O O Hf O Hf Hf O Hf Hf O O O O O Hf O Hf O O O O O O Nb O O Sn Sn Nb Nb O Nb O O O O O Nb O O O O O Nb O O O", "tags": "000011001110110101010000001100001000010110110011101011110100011001001010111221221112122122212111212211112111122112121222212221112221122212121221111111111111111111111111111", "positions_angstrom": [[2.664, 7.051, 7.245], [5.564, 3.476, 7.716], [6.219, 0.589, 6.746], [2.446, 10.055, 8.656], [4.355, 4.369, 11.476], [8.152, 9.74, 9.823], [6.163, 3.412, 6.216], [1.375, 8.033, 5.212], [6.136, 10.476, 12.713], [6.649, 6.679, 9.779], [9.571, 10.256, 12.164], [8.824, 4.387, 7.034], [4.879, 5.915, 11.535], [10.431, 9.077, 12.908], [7.292, 1.156, 7.858], [0.583, 5.493, 10.878], [5.41, 6.345, 5.722], [4.023, 7.214, 9.518], [6.736, 7.254, 5.413], [0.232, 10.321, 9.831], [0.376, 8.959, 7.463], [8.032, 5.595, 7.714], [9.531, 3.603, 8.274], [0.558, 3.048, 8.296], [3.46, 4.846, 8.294], [6.916, 9.828, 6.012], [5.107, 3.597, 12.648], [5.947, 0.569, 10.105], [0.179, 8.973, 5.865], [4.008, 6.889, 5.028], [3.392, 2.081, 8.316], [5.607, 4.732, 5.398], [1.223, 4.036, 11.142], [7.649, 8.38, 6.204], [3.836, 6.4, 8.172], [9.908, 4.815, 5.893], [5.872, 1.86, 5.749], [9.349, 0.075, 10.597], [5.21, 6.528, 7.321], [1.147, 7.889, 9.739], [0.598, 2.772, 13.852], [7.77, 8.082, 7.814], [5.289, 7.116, 10.531], [9.231, 6.882, 9.705], [9.162, 8.438, 5.566], [3.307, 0.58, 7.694], [7.915, 6.81, 8.785], [1.832, 1.723, 14.095], [0.454, 3.16, 12.274], [0.934, 4.253, 5.788], [2.739, 4.286, 11.64], [4.21, 3.451, 8.58], [7.407, 0.678, 9.422], [3.788, 0.232, 11.447], [1.056, 9.28, 8.894], [5.32, 10.194, 11.327], [0.987, 2.714, 5.166], [4.703, 3.564, 10.118], [1.383, 4.032, 7.317], [1.86, 5.415, 5.154], [4.829, 0.07, 7.442], [1.153, 3.128, 9.79], [8.59, 1.508, 10.248], [2.594, 0.757, 6.239], [7.766, 3.491, 6.234], [9.8, 2.202, 17.947], [0.278, 0.039, 5.358], [2.464, 6.873, 5.625], [5.422, 8.587, 11.159], [0.528, 1.597, 7.548], [0.075, 6.994, 10.582], [1.073, 1.298, 6.018], [4.617, 5.768, 18.012], [1.489, 5.271, 17.169], [8.309, 5.523, 19.607], [2.222, 9.037, 23.3], [0.752, 9.04, 21.906], [2.307, 6.935, 14.407], [8.723, 9.048, 21.699], [2.224, 2.035, 23.299], [8.425, 9.004, 19.521], [9.837, 10.7, 19.697], [4.563, 7.284, 20.083], [1.077, 0.288, 23.72], [7.652, 10.375, 15.278], [2.223, 5.533, 23.297], [10.14, 3.786, 22.184], [1.294, 9.018, 18.64], [7.477, 5.538, 23.284], [3.521, 7.286, 23.669], [4.886, 7.287, 22.194], [3.346, 2.162, 19.637], [3.52, 0.286, 23.674], [4.607, 3.743, 20.132], [8.578, 3.858, 16.315], [5.11, 0.188, 16.301], [8.723, 2.037, 21.702], [3.863, 3.497, 15.807], [0.755, 5.536, 21.901], [4.884, 0.287, 22.196], [3.581, 5.42, 19.591], [7.44, 3.786, 19.61], [4.58, 0.353, 20.112], [2.155, 3.861, 19.467], [3.469, 9.041, 21.713], [7.276, 5.95, 17.677], [9.873, 5.554, 18.286], [2.104, 0.546, 19.627], [4.336, 1.486, 14.233], [5.998, 9.038, 21.9], [4.887, 3.786, 22.193], [0.529, 3.786, 18.327], [7.306, 1.591, 17.735], [6.001, 2.035, 21.907], [9.965, 3.688, 20.054], [10.142, 7.287, 22.182], [5.844, 0.26, 18.382], [8.774, 7.29, 23.652], [6.33, 0.285, 23.718], [7.476, 9.038, 23.285], [8.726, 5.539, 21.698], [5.676, 7.395, 18.287], [1.076, 3.787, 23.72], [8.772, 0.29, 23.662], [3.473, 2.034, 21.713], [2.048, 6.854, 19.463], [0.673, 0.393, 18.051], [4.471, 9.115, 18.348], [7.478, 2.036, 23.289], [10.138, 0.29, 22.186], [3.521, 3.783, 23.669], [3.384, 1.602, 16.288], [8.384, 2.038, 19.52], [6.001, 5.538, 21.899], [6.331, 3.791, 23.714], [1.079, 7.284, 23.715], [1.299, 7.656, 16.525], [8.771, 3.789, 23.655], [3.073, 9.193, 19.7], [3.472, 5.533, 21.713], [8.554, 1.793, 16.091], [0.754, 2.038, 21.904], [6.332, 7.289, 23.713], [7.278, 0.255, 19.893], [6.708, 2.086, 14.883], [9.816, 8.808, 14.39], [10.295, 7.729, 12.007], [1.114, 5.852, 15.393], [9.783, 2.195, 14.533], [9.751, 10.615, 16.602], [2.896, 0.345, 13.164], [5.324, 3.525, 14.551], [7.924, 5.542, 15.98], [2.962, 8.477, 15.505], [1.782, 2.124, 17.499], [8.763, 8.902, 15.963], [7.063, 9.121, 17.856], [2.344, 10.217, 16.319], [1.474, 9.487, 13.107], [9.446, 8.279, 17.697], [7.226, 7.304, 19.768], [0.621, 7.162, 18.314], [4.035, 9.485, 14.173], [9.778, 6.14, 15.338], [7.576, 7.572, 15.582], [6.514, 5.076, 14.884], [9.893, 7.42, 20.016], [5.884, 0.268, 14.59], [4.417, 1.796, 18.002], [1.097, 4.161, 14.574], [4.343, 7.758, 16.285]]}, "run_times": ["melt and quench of 2 cells with the learned potential PET-MAD, 64 runs (171 atoms): 3,361 to 6,929 s each on 4 vCPUs (AMD EPYC, Intel Xeon).", "r²SCAN relaxation, 128 runs (171 atoms): 155 to 892 s each on 16 vCPUs (AMD EPYC, Intel Xeon).", "HSE06 single point, 4 runs (171 atoms): 633 to 824 s each on 16 vCPUs (AMD EPYC, Intel Xeon)."]}